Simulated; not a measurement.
{"formula": "KNa2LiBr4", "space_group": "Cmcm", "property": "electric field gradients and quadrupole couplings", "method": {"name": "r²SCAN+rVV10", "program": "dft", "known_error": "In our tests on 74 crystals, 83 quadrupole couplings of various elements lay typically 10% from the measured ones, and within 25% four times in five, though small ones can be far off."}, "notes": ["The gradients are for atoms at rest. Vzz is the tensor's principal value of largest size. A coupling is the size of eQVzz/h, for the isotope's tabulated quadrupole moment Q (Stone, IAEA, INDC(NDS)-0833, 2021). A site's number counts its element's sites in the structure's order.", "The remaining notes are on the crystal's structure and ground state.", "The gap of a halide in r²SCAN+rVV10 is typically 25 to 35% too narrow, by our tests."], "caution": "Some of these results are doubtful; see the notes after them.", "structure": {"cell": {"a": 4.229, "b": 14.231, "c": 14.532}, "sites": [["K", "4c", 0, 0.1165, 0.25], ["Na", "8f", 0, 0.3707, 0.0504], ["Li", "4c", 0, 0.8447, 0.25], ["Br", "4a", 0, 0, 0], ["Br", "4c", 0, 0.44, 0.25], ["Br", "8f", 0, 0.263, 0.618]], "relaxed_in": "r²SCAN+rVV10", "starting_structure": "a calculated one from the Alexandria database"}, "values": {"sites": {"K": {"Vzz_1e21_V_per_m2": 0.3, "asymmetry": 0.97, "isotope": "39K", "quadrupole_coupling_size_MHz": 0.431, "highest_NQR_line_MHz": 0.247}, "Na": {"Vzz_1e21_V_per_m2": 0.27, "asymmetry": 0.22, "isotope": "23Na", "quadrupole_coupling_size_MHz": 0.685, "highest_NQR_line_MHz": 0.345}, "Li": {"Vzz_1e21_V_per_m2": -0.011, "asymmetry": 0.47, "isotope": "7Li", "quadrupole_coupling_size_MHz": 0.011, "highest_NQR_line_MHz": 0.006}, "Br1": {"Vzz_1e21_V_per_m2": -3.02, "asymmetry": 0.46, "Vzz_axis": "at 84° to its shortest bond (to Na)", "isotope": "79Br", "quadrupole_coupling_size_MHz": 22.6, "highest_NQR_line_MHz": 11.7}, "Br2": {"Vzz_1e21_V_per_m2": 4.45, "asymmetry": 0.51, "Vzz_axis": "along a", "isotope": "79Br", "quadrupole_coupling_size_MHz": 33.2, "highest_NQR_line_MHz": 17.3}, "Br3": {"Vzz_1e21_V_per_m2": 3.51, "asymmetry": 0.04, "Vzz_axis": "at 15° to its shortest bond (to Li)", "isotope": "79Br", "quadrupole_coupling_size_MHz": 26.2, "highest_NQR_line_MHz": 13.1}}}, "ground_state": {"method": "r²SCAN+rVV10", "program": "dft", "energy_above_hull_meV_per_atom": 17, "magnetic_order": "none"}, "notes_on_the_results": {"notes": ["By Löwdin's projections, Br1's p orbital along the axis of Vzz holds 1.95 electrons, and the two across it 1.91 each on average; Br2's p orbital along the axis of Vzz holds 1.90 electrons, and the two across it 1.93 each on average; Br3's p orbital along the axis of Vzz holds 1.90 electrons, and the two across it 1.93 each on average. These counts move charge from anions to cations, so they compare only between sites with like neighbours, and to about 0.03 electron. In our tests an imbalance of under 0.2 electron followed the gradient poorly.", "Where the asymmetry is near 1, Vzz's sign and axis say little."]}, "run_times": {"this_property": ["r²SCAN+rVV10 single point with electric field gradients (16 atoms, 96 k-points): 4 s on 16 vCPUs (AMD EPYC).", "r²SCAN+rVV10 single point (16 atoms, 96 k-points): 6 s on 16 vCPUs (AMD EPYC).", "Together these used 2.7 vCPU-minutes."]}}